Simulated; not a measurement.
{"formula": "Ac2PbAt2", "space_group": "R-3m", "property": "orbital make-up of the electronic states", "method": {"name": "r²SCAN+rVV10, with Löwdin's projections of the states", "program": "our DFT code", "known_error": "In our tests on 61 crystals, our DFT code and VASP agreed within 0.05 eV on a centre and 1 point on a share nine times in ten, but another choice of orbitals often changes a share by 10 to 60% of itself, and typically moves a centre by 0.1 eV, or by 0.3 for an early metal's d and 0.7 for a metal's p."}, "notes": ["Our DFT code projects the states on free atoms' orbitals, made orthogonal by Löwdin's method, and our own script averages over energy, so counts and shares are approximate.", "A shell's centre is the mean energy of the middle 80% of its filled states, over all its element's atoms, and its marks are the means around their 10% and 90% points. Its count includes its share of the bonds, so a formally empty shell has one too.", "Energies are from the valence-band top, and states are counted down to −12 eV, or −17 for Ac 6d, Pb 6s, Pb 6p and At 6p. A shell may have gaps between its marks, so its centre is a mean and needn't be a level. Weight in a distant band can pull a mark far out, and the centre too.", "The shares of the highest filled and the lowest empty state are means over any states that are degenerate with them. Those within 0.3 eV can differ, since a flatter band nearby can outweigh that state.", "The rest of the states lies in shells that aren't named, such as most elements' outer s, or in no orbital, as between the atoms. Most metals' empty p shells aren't projected on, so their neighbours' counts and shares take in part of that weight.", "The d shell of Ac is wide enough to take in part of the neighbours' states, so its weight in the filled states can be too high.", "The f shell of Ac is empty in the free atom, so its count is mixed in from other states, and its weight in the filled states depends much on the projection.", "r²SCAN puts the empty f levels of Ac too low, so their share of the lowest empty states can be too high.", "These states are calculated without spin–orbit coupling, which would split At 6p and Pb 6p, and could mix or swap the make-up of the band edges.", "The remaining notes are on the crystal's structure and ground state.", "Nearly all the compounds of At from which the hull is built are copies of like elements' compounds, so a missing competing phase is likelier than usual.", "Spin–orbit coupling, left out unless a result names it, is strong in At. In our r²SCAN tests it raised four astatides' formation energies by 0.2 eV per At atom, lowered KAtF₄'s by as much, and narrowed the astatides' gaps by up to 0.9 eV.", "The ground state's two gaps alone don't show whether spin–orbit coupling has inverted the bands.", "Without spin–orbit coupling, the gap in r²SCAN+rVV10 of a compound of Pb, Bi or Po can be far wider than the real one, as it is in PbTe and Bi₂Te₃.", "With spin–orbit coupling a gap in r²SCAN+rVV10 is usually too narrow, unless the bands are inverted, so it needn't be nearer the real one than the gap without."], "values": {"filled_shells": {"Ac 6d": {"electrons_per_atom": 1.9, "centre_eV": -2.21, "lower_mark_eV": -9.6, "upper_mark_eV": -0.2}, "Ac 5f": {"electrons_per_atom": 0.3, "centre_eV": -1.98, "lower_mark_eV": -5.9, "upper_mark_eV": -0.2}, "Pb 6s": {"electrons_per_atom": 1.4, "centre_eV": -7.64, "lower_mark_eV": -8.3, "upper_mark_eV": -7.3}, "Pb 6p": {"electrons_per_atom": 3.2, "centre_eV": -0.72, "lower_mark_eV": -4.4, "upper_mark_eV": -0.2}, "At 6p": {"electrons_per_atom": 5.2, "centre_eV": -3.21, "lower_mark_eV": -3.9, "upper_mark_eV": -2.5}}, "shares_within_0.3_eV_of_the_valence_band_top_percent": {"Pb 6p": 46, "Ac 6d": 41, "Ac 5f": 7, "At 6p": 4, "the rest": 2}, "shares_within_0.3_eV_of_the_conduction_band_bottom_percent": {"Ac 6d": 88, "At 6p": 4, "Ac 5f": 3, "Pb 6p": 2, "the rest": 3}, "shares_of_the_highest_filled_state_percent": {"Pb 6p": 43, "Ac 6d": 36, "Ac 5f": 11, "At 6p": 10, "the rest": 1}, "shares_of_the_lowest_empty_state_percent": {"Ac 6d": 93, "At 6p": 4, "the rest": 3}}, "structure": {"cell": {"a": 4.849, "c": 33.798}, "sites": [["Ac", "6c", 0, 0, 0.3877], ["Pb", "3a", 0, 0, 0], ["At", "6c", 0, 0, 0.2155]], "relaxed_in": "r²SCAN+rVV10", "starting_structure": "a guess, made by putting other elements into another crystal's structure, with its cell estimated from like compounds, by learned potentials and a fit to DFT's volumes"}, "ground_state": {"method": "r²SCAN+rVV10", "program": "our DFT code", "energy_above_hull_meV_per_atom": 0, "magnetic_order": "none"}, "run_times": {"this_property": ["Our DFT code, r²SCAN+rVV10 single point with density of states (5 atoms, 7×7×7 k-mesh, 13×13×13 k-mesh for the density of states): 49 s on 16 vCPUs (Intel Xeon)."]}}